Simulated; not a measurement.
{"formula": "CuGa2O(SeO3)3", "space_group": "Pmna", "property": "band gap", "method": {"name": "HSE06, without phonons or spin–orbit coupling", "program": "dft", "known_error": "In our tests on nine magnetic oxides of copper, HSE06's gap was always wider than the measured one, by 1.4 eV on average."}, "notes": ["Excitations within a partly filled d shell can absorb light far below this gap.", "Coordinates of k are in the reciprocal axes of the conventional cell.", "The remaining notes are on the crystal's structure and ground state.", "r²SCAN binds monovalent Cu in oxides too weakly against divalent Cu and the metal, by about 0.1 eV for each Cu atom in our test against measurement. So it makes Cu₂O unstable against CuO and Cu, though the real one is stable.", "r²SCAN can choose the wrong magnetic order, or give one to a crystal that really has none."], "caution": "The crystal's structure or ground state is in some doubt; see the notes after the results.", "structure": {"cell": {"a": 6.625, "b": 9.745, "c": 13.103}, "sites": [["Cu", "4g", 0.25, 0.1641, 0.25], ["Ga", "4g", 0.25, 0.7203, 0.25], ["Ga", "4h", 0, 0.5079, 0.1236], ["Se", "4h", 0, 0.0518, 0.6202], ["Se", "4h", 0, 0.1952, 0.0318], ["Se", "4h", 0, 0.4253, 0.3662], ["O", "4h", 0, 0.0505, 0.2717], ["O", "4h", 0, 0.3319, 0.7974], ["O", "4h", 0, 0.3716, 0.2403], ["O", "4h", 0, 0.3758, 0.0159], ["O", "8i", 0.1976, 0.4618, 0.6324], ["O", "8i", 0.201, 0.1551, 0.6418], ["O", "8i", 0.2068, 0.1768, 0.1066]], "relaxed_in": "r²SCAN", "starting_structure": "a calculated one from the Materials Project"}, "values": {"band_gap_eV": 3.41, "gap_type": "direct", "valence_top_at": "zone-boundary point k = (0, 0.5, 0)", "conduction_bottom_at": "zone-boundary point k = (0, 0.5, 0)", "least_direct_gap_eV": 3.41, "sizes_of_the_largest_moments_within_atomic_spheres_μB": {"Cu": 0.76}}, "ground_state": {"method": "r²SCAN", "program": "dft", "energy_above_hull_meV_per_atom": 11, "band_gap_eV": 0.85, "magnetic_order": "antiferromagnetic", "kind_of_order_is_decided_in_this_method": false}, "notes_on_the_results": {"notes": ["The conduction bands are as low at Γ, to within 0.01 eV.", "The remaining notes are on the crystal's structure and ground state.", "The magnetic order is undecided, since the lowest states are too close to rank with confidence."]}, "run_times": {"this_property": ["HSE06 single point with band energies (64 atoms, 4 k-points, bands at 6 k-points, spin-polarised): 1.8 min on 32 vCPUs (AMD EPYC)."]}}